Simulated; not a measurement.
{"formula": "Ru3Rh", "space_group": "P-6m2", "property": "electric field gradients and quadrupole couplings", "method": {"name": "r²SCAN", "program": "dft", "known_error": "In our tests on 74 crystals, 83 quadrupole couplings of various elements lay typically 10% from the measured ones, and within 25% four times in five, though small ones can be far off."}, "caution": "Some of these results are doubtful; see the notes after them.", "structure": {"cell": {"a": 2.704, "c": 8.563}, "sites": [["Ru", "1a", 0, 0, 0], ["Ru", "2h", "1/3", "2/3", 0.2446], ["Rh", "1b", 0, 0, 0.5]], "relaxed_in": "r²SCAN", "starting_structure": "a calculated one from the Alexandria database"}, "values": {"sites": null}, "ground_state": {"method": "r²SCAN", "program": "dft", "energy_above_hull_meV_per_atom": 2, "magnetic_order": "none"}, "notes_on_the_results": {"notes": ["The gradients are for atoms at rest. Vzz is the tensor's principal value of largest size, in 10²¹ V/m², and η its asymmetry. C_Q is the size of eQVzz/h, for ¹⁰¹Ru, which has spin 5/2 and Q = +460 mb (Stone, IAEA, INDC(NDS)-0833, 2021). A site's number counts its element's sites in the structure's order. None is given as a value, since a gradient at Ru didn't settle.", "At Ru1, Vzz = −1.35 along c and η = 0, so ¹⁰¹Ru has C_Q = 15.0 MHz and its highest NQR line at 4.51 MHz.", "The gradient at Ru2 didn't settle, since its Vzz of about +0.42 changes by 0.15 on a coarser mesh of k-points.", "By Löwdin's projections, Ru1's d orbitals hold 7.15 electrons, and dxy + dx²−y² − (dxz + dyz)/2 − dz² is +0.04, with z along the axis of Vzz. These counts move charge from anions to cations, so they compare only between sites with like neighbours, and to about 0.03 electron. A positive imbalance makes Vzz more positive, but uneven p orbitals, which aren't counted, often outweigh it.", "Vzz at other sites: Rh −0.04.", "At another element's site that isn't called unsure, a coarser mesh of k-points may change the gradient by up to a quarter, or by 0.04 × 10²¹ V/m² where it is small."]}, "run_times": {"this_property": ["r²SCAN single point with electric field gradients (4 atoms, 21,853 k-points): 20 s on 16 vCPUs (Intel Xeon).", "r²SCAN single point with electric field gradients (4 atoms, 9,000 k-points): 32 s on 4 vCPUs (Intel Xeon).", "r²SCAN single point (4 atoms, 4,608 k-points): 23 s on 4 vCPUs (Intel Xeon).", "Together these used 9.0 vCPU-minutes."]}}